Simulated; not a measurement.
{"material": "amorphous In₂Si₂O₇ on GaN", "family": "amorphous insulators on GaN and silicon carbide", "design": {"channel": "GaN", "host": "In", "guest": "Si", "share": 0.5, "nitrogen": 0}, "what": "one cell of amorphous In₂Si₂O₇", "formula": "In22O77Si22", "method": "Quenched from the melt with the learned potential PET-MAD, which also gave the vibrations, and relaxed with its cell in r²SCAN (our DFT code). The gap with vibrations is from one snapshot, so its difference from the gap at rest is noisy. A gap is at Γ. It passes over one filled level for every 20 anions, and up to as many empty ones that are spread over fewer than ten atoms. The optical permittivity is from r²SCAN in VASP.", "check_against_measurements": {"summary": "Barriers for holes were compared with 18 photoemission values from three groups, mostly of simple oxides on GaN. A change of insulator within one group's values was 0.63 eV off, against 1.03 eV for predicting no change, but among the metal oxides alone it was hardly better than predicting no change. Barriers for electrons failed the same check (1.6 eV off, no better than no change), and oxynitrides, the interface's own dipole and the other properties are unchecked.", "properties": {"barrier for holes": {"bar": "missed, with an error in a change of 0.63 eV, where 0.5 was allowed and predicting no change gives 1.03", "least_change_taken_as_resolved": "0.65 eV"}}, "failed": {"barrier for electrons": "an error in a change of 1.63 eV, against a bar of 0.50 and 1.60 for predicting no change"}}, "known_limit": "Against 12 measured cases on GaN and SiC, ten of this method's conduction edges were within about 0.8 eV, as often high as low. MgO's was about 3 eV too low, and that of an oxide of Al and Ti 1.5 eV too high. So a change in the barrier for electrons between insulators was no better than predicting none.", "caveats": ["By our own rule, a cell is partly crystallised if its cations' strongest Bragg peak is over half a perfect crystal's. Glassy ones have 0.15 to 0.4 of it, and some lie between.", "The hybrid's gaps of these glasses can miss those of real films by about 2 eV either way. Silica's is 9.9 eV against a measured 8.9 (Afanas'ev and Stesmans, 2000), and MgO's barriers on GaN are 2.3 eV for holes and 0.1 for electrons, against a measured 1.2 and 2.8 (Supardan and colleagues, 2019)."], "quench_ps": 13.8, "partly_crystallised": false, "density_g_cm3": 4.096, "optical_permittivity_zz": 2.882, "gap_ev": {"r2scan": 2.463, "hse06": 3.578, "dielectric_dependent_pbe0": 5.307, "dielectric_dependent_pbe0_with_vibrations": 5.0}, "cations": {"In": {"anions_around": 5.136, "median_bond_angstrom": 2.143}, "Si": {"anions_around": 4.0, "median_bond_angstrom": 1.63}}, "largest_force_left_ev_angstrom": 0.051, "structure_from_learned_potential": {"lattice_angstrom": [[12.195, 0.0, 0.0], [0.0, 12.195, 0.0], [0.0, 0.0, 12.195]], "sites_fractional": [["In", 0.394, 0.9877, 0.2284], ["Si", 0.5311, 0.2492, 0.1444], ["O", 0.5773, 0.7739, 0.6271], ["In", 0.9788, 0.286, 0.3718], ["O", 0.7819, 0.1161, 0.7253], ["O", 0.6777, 0.504, 0.0602], ["O", 0.9136, 0.2896, 0.7966], ["Si", 0.1826, 0.66, 0.5248], ["Si", 0.594, 0.903, 0.6487], ["O", 0.0901, 0.6528, 0.4283], ["Si", 0.4409, 0.9202, 0.4687], ["O", 0.8385, 0.8324, 0.3078], ["In", 0.8588, 0.9974, 0.2553], ["O", 0.7417, 0.4827, 0.2547], ["O", 0.3528, 0.8086, 0.2268], ["O", 0.3878, 0.9287, 0.0647], ["In", 0.5879, 0.6696, 0.4743], ["O", 0.5318, 0.554, 0.5997], ["O", 0.8607, 0.8719, 0.1046], ["Si", 0.2471, 0.8719, 0.6067], ["O", 0.4613, 0.7159, 0.0636], ["O", 0.3099, 0.1799, 0.964], ["O", 0.345, 0.1869, 0.5303], ["O", 0.3401, 0.8242, 0.6867], ["O", 0.7629, 0.2963, 0.6318], ["Si", 0.1446, 0.7735, 0.9586], ["O", 0.9713, 0.1226, 0.9985], ["O", 0.8921, 0.0798, 0.4053], ["In", 0.6424, 0.4147, 0.6033], ["O", 0.9345, 0.5879, 0.6163], ["O", 0.2511, 0.3121, 0.2839], ["In", 0.9391, 0.9486, 0.9707], ["In", 0.6397, 0.6498, 0.7201], ["O", 0.3102, 0.5155, 0.307], ["O", 0.5202, 0.5942, 0.3365], ["In", 0.2523, 0.1722, 0.396], ["O", 0.7391, 0.6324, 0.5367], ["O", 0.3606, 0.3563, 0.6719], ["Si", 0.8468, 0.6833, 0.6016], ["Si", 0.0642, 0.0173, 0.6993], ["O", 0.0994, 0.4267, 0.3649], ["O", 0.0068, 0.0317, 0.1836], ["O", 0.9922, 0.0438, 0.5899], ["In", 0.0203, 0.4952, 0.5079], ["O", 0.4844, 0.8007, 0.4246], ["In", 0.0573, 0.2973, 0.7079], ["O", 0.4398, 0.3454, 0.1654], ["Si", 0.4187, 0.2897, 0.5666], ["O", 0.1778, 0.5445, 0.5919], ["O", 0.2684, 0.0945, 0.2492], ["O", 0.0973, 0.8967, 0.9685], ["O", 0.9865, 0.9407, 0.7744], ["O", 0.6489, 0.1325, 0.4264], ["Si", 0.2008, 0.4394, 0.2793], ["O", 0.3523, 0.6149, 0.7546], ["In", 0.4754, 0.4307, 0.3225], ["O", 0.5962, 0.2542, 0.0291], ["O", 0.1591, 0.4761, 0.1598], ["O", 0.0884, 0.1521, 0.4243], ["In", 0.0389, 0.5827, 0.1166], ["In", 0.3499, 0.2971, 0.8318], ["In", 0.8402, 0.9087, 0.6993], ["Si", 0.6957, 0.1812, 0.3155], ["O", 0.4912, 0.1732, 0.8417], ["Si", 0.7649, 0.4114, 0.3623], ["In", 0.1239, 0.1785, 0.9232], ["O", 0.2442, 0.7567, 0.0497], ["O", 0.1826, 0.9715, 0.6635], ["O", 0.6223, 0.8177, 0.9589], ["O", 0.6116, 0.0307, 0.9668], ["O", 0.4576, 0.01, 0.3749], ["O", 0.7863, 0.2786, 0.341], ["O", 0.9622, 0.2437, 0.2085], ["O", 0.7912, 0.9304, 0.8754], ["O", 0.0301, 0.3305, 0.5518], ["O", 0.3124, 0.6603, 0.4897], ["O", 0.7277, 0.0934, 0.2241], ["O", 0.8972, 0.7954, 0.5477], ["O", 0.0609, 0.9335, 0.4119], ["O", 0.8841, 0.4364, 0.4133], ["Si", 0.3593, 0.7979, 0.0926], ["O", 0.509, 0.3736, 0.8775], ["Si", 0.7774, 0.5398, 0.1391], ["Si", 0.5786, 0.2588, 0.8959], ["Si", 0.66, 0.9307, 0.898], ["O", 0.6987, 0.4941, 0.7479], ["O", 0.5445, 0.2631, 0.6036], ["Si", 0.8631, 0.7687, 0.1889], ["Si", 0.7983, 0.2463, 0.7533], ["O", 0.0908, 0.1312, 0.7625], ["O", 0.6996, 0.2784, 0.8454], ["O", 0.2074, 0.7571, 0.8412], ["O", 0.1777, 0.3168, 0.8321], ["O", 0.4586, 0.1348, 0.1345], ["O", 0.5985, 0.2586, 0.2572], ["O", 0.7951, 0.7351, 0.7177], ["O", 0.4133, 0.3898, 0.4768], ["O", 0.3089, 0.9123, 0.4957], ["In", 0.6879, 0.1374, 0.5823], ["In", 0.3578, 0.5263, 0.6117], ["O", 0.5008, 0.967, 0.5795], ["O", 0.5676, 0.6305, 0.8781], ["Si", 0.0127, 0.1517, 0.1304], ["O", 0.8954, 0.5022, 0.098], ["In", 0.3737, 0.6792, 0.3327], ["O", 0.0577, 0.6786, 0.9822], ["In", 0.2916, 0.2279, 0.1398], ["In", 0.4483, 0.0629, 0.9709], ["Si", 0.3277, 0.7385, 0.7885], ["In", 0.648, 0.4794, 0.9053], ["O", 0.1577, 0.7759, 0.5849], ["O", 0.4212, 0.7868, 0.8733], ["O", 0.5951, 0.9277, 0.7787], ["O", 0.7085, 0.9533, 0.6005], ["O", 0.9817, 0.7126, 0.2221], ["In", 0.985, 0.7857, 0.3982], ["O", 0.1325, 0.2025, 0.0896], ["O", 0.6517, 0.4227, 0.4321], ["Si", 0.0095, 0.0457, 0.4551], ["Si", 0.521, 0.7348, 0.9448], ["O", 0.775, 0.6742, 0.1587]]}, "structure_after_r2scan": {"lattice_angstrom": [[11.964, -0.087, -0.107], [-0.087, 12.119, -0.174], [-0.107, -0.174, 12.239]], "sites_fractional": [["In", 0.3826, 0.9874, 0.2197], ["Si", 0.5348, 0.243, 0.1518], ["O", 0.5679, 0.7803, 0.6328], ["In", 0.9811, 0.283, 0.3727], ["O", 0.7848, 0.1226, 0.7377], ["O", 0.6745, 0.5291, 0.0501], ["O", 0.9287, 0.2973, 0.7996], ["Si", 0.188, 0.6599, 0.5207], ["Si", 0.5877, 0.9107, 0.6561], ["O", 0.093, 0.657, 0.4223], ["Si", 0.4351, 0.9333, 0.4683], ["O", 0.8791, 0.8174, 0.3182], ["In", 0.8703, 0.9808, 0.2565], ["O", 0.7226, 0.4479, 0.2346], ["O", 0.3462, 0.8076, 0.2187], ["O", 0.3712, 0.926, 0.0563], ["In", 0.5851, 0.6851, 0.4787], ["O", 0.5375, 0.559, 0.5971], ["O", 0.8527, 0.8534, 0.1192], ["Si", 0.2452, 0.8779, 0.6112], ["O", 0.4641, 0.7182, 0.0624], ["O", 0.3292, 0.1981, 0.9639], ["O", 0.3441, 0.1853, 0.5314], ["O", 0.3391, 0.8319, 0.692], ["O", 0.7664, 0.2997, 0.6422], ["Si", 0.1353, 0.7422, 0.948], ["O", 0.938, 0.1333, 0.9955], ["O", 0.9096, 0.0827, 0.3955], ["In", 0.6494, 0.4207, 0.5996], ["O", 0.9419, 0.6096, 0.6077], ["O", 0.2613, 0.3072, 0.2826], ["In", 0.9337, 0.9446, 0.9934], ["In", 0.6338, 0.6564, 0.7271], ["O", 0.3091, 0.5171, 0.3056], ["O", 0.5205, 0.6011, 0.3422], ["In", 0.2677, 0.1606, 0.3853], ["O", 0.7427, 0.6511, 0.5312], ["O", 0.3571, 0.3553, 0.6772], ["Si", 0.846, 0.6997, 0.6086], ["Si", 0.0678, 0.0382, 0.7022], ["O", 0.1019, 0.4232, 0.3624], ["O", 0.0012, 0.0238, 0.1532], ["O", 0.9934, 0.0581, 0.5914], ["In", 0.0112, 0.5069, 0.4932], ["O", 0.4858, 0.8185, 0.4179], ["In", 0.0763, 0.3224, 0.6914], ["O", 0.454, 0.3479, 0.1745], ["Si", 0.4167, 0.2901, 0.5713], ["O", 0.1786, 0.5425, 0.5809], ["O", 0.2505, 0.0911, 0.232], ["O", 0.0675, 0.8519, 0.9706], ["O", 0.9902, 0.9732, 0.7851], ["O", 0.6593, 0.1154, 0.435], ["Si", 0.2035, 0.4313, 0.2763], ["O", 0.3472, 0.6171, 0.7426], ["In", 0.478, 0.4343, 0.3278], ["O", 0.6026, 0.2475, 0.0377], ["O", 0.1612, 0.45, 0.1525], ["O", 0.1037, 0.1659, 0.4372], ["In", 0.0413, 0.5564, 0.0983], ["In", 0.3409, 0.3114, 0.8405], ["In", 0.8395, 0.9256, 0.7171], ["Si", 0.7012, 0.1639, 0.3236], ["O", 0.5178, 0.1553, 0.8443], ["Si", 0.7592, 0.4026, 0.3519], ["In", 0.0548, 0.2264, 0.9057], ["O", 0.241, 0.7364, 0.0386], ["O", 0.1817, 0.9783, 0.6682], ["O", 0.6328, 0.7905, 0.9343], ["O", 0.6005, 0.9973, 0.995], ["O", 0.429, 0.0263, 0.3759], ["O", 0.7904, 0.269, 0.3506], ["O", 0.9709, 0.2367, 0.2109], ["O", 0.7895, 0.9339, 0.8874], ["O", 0.005, 0.3446, 0.5487], ["O", 0.319, 0.666, 0.4878], ["O", 0.7354, 0.0745, 0.2329], ["O", 0.8989, 0.8195, 0.5716], ["O", 0.0829, 0.9465, 0.4224], ["O", 0.8791, 0.4487, 0.3929], ["Si", 0.3528, 0.7937, 0.0836], ["O", 0.5104, 0.3657, 0.8842], ["Si", 0.7742, 0.527, 0.1396], ["Si", 0.5852, 0.2545, 0.9048], ["Si", 0.6557, 0.9197, 0.9056], ["O", 0.7064, 0.5029, 0.7451], ["O", 0.5471, 0.2683, 0.6048], ["Si", 0.8845, 0.7491, 0.1967], ["Si", 0.8039, 0.2537, 0.7625], ["O", 0.1064, 0.1578, 0.7538], ["O", 0.71, 0.2911, 0.8584], ["O", 0.1991, 0.754, 0.8316], ["O", 0.1675, 0.3486, 0.8363], ["O", 0.453, 0.1321, 0.1364], ["O", 0.601, 0.2355, 0.2662], ["O", 0.7913, 0.7428, 0.7255], ["O", 0.4109, 0.3913, 0.4829], ["O", 0.3046, 0.9145, 0.5005], ["In", 0.6807, 0.1399, 0.5941], ["In", 0.3617, 0.5244, 0.6035], ["O", 0.4995, 0.9785, 0.5812], ["O", 0.5449, 0.6109, 0.8704], ["Si", 0.0057, 0.1523, 0.1174], ["O", 0.8886, 0.4798, 0.0929], ["In", 0.3723, 0.6843, 0.3274], ["O", 0.0712, 0.6258, 0.9532], ["In", 0.2818, 0.2286, 0.1289], ["In", 0.4467, 0.0618, 0.969], ["Si", 0.3226, 0.739, 0.7847], ["In", 0.6527, 0.477, 0.8991], ["O", 0.1561, 0.7768, 0.5829], ["O", 0.4168, 0.7826, 0.8754], ["O", 0.5896, 0.9351, 0.7866], ["O", 0.706, 0.9591, 0.6124], ["O", 0.0066, 0.6981, 0.1888], ["In", 0.0018, 0.8009, 0.4389], ["O", 0.122, 0.2017, 0.062], ["O", 0.6489, 0.419, 0.4271], ["Si", 0.0237, 0.0583, 0.4608], ["Si", 0.5168, 0.7212, 0.9408], ["O", 0.7887, 0.6526, 0.1924]]}, "run_times": ["r²SCAN and HSE06 on the channel's crystal in our DFT code (4 atoms): 11 s on 16 vCPUs (Intel Xeon).", "melt, quench and vibrations of the glass with PET-MAD, 6 runs (121 atoms): 1,505 to 3,036 s each on 4 vCPUs (AMD EPYC, Intel Xeon).", "r²SCAN relaxation of the glass in our DFT code, 6 runs (121 atoms): 483 to 802 s each on 16 vCPUs (AMD EPYC, Intel Xeon).", "levels of the glass in our DFT code, once with HSE06 and twice with dielectric-dependent PBE0, 6 runs (121 atoms): 249 to 633 s each on 16 vCPUs (AMD EPYC, Intel Xeon).", "melt and quench of the insulator on the channel with PET-MAD, 10 runs (298 atoms): 911 to 1,715 s each on 16 vCPUs (AMD EPYC, Intel Xeon).", "r²SCAN relaxation of the stack in our DFT code, 10 runs (388 atoms): 369 to 1,154 s each on 16 vCPUs (AMD EPYC, Intel Xeon)."]}